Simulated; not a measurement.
{"subject": "Diffusion of one S adatom on monolayer WSe₂", "series": ["Adatoms on monolayer WSe₂, in which the adatom changes", "S adatoms on free-standing monolayers, in which the monolayer changes"], "substrate": "The cell has W₁₆Se₃₂ and one adatom, in 13.20 × 13.20 Å at 60°, and is 18.8 Å high. The sheet is free-standing, with no atom held, and its unstrained r²SCAN+rVV10 lattice constant is 3.299 Å. The clean slab was relaxed in each semilocal method, also from one random shake, which found nothing lower by over 0.02 eV.", "method": {"r²SCAN+rVV10": "Plane-wave PAW in the DFT code, with a cutoff of 450 eV (the middle of a smooth one), 2 × 2 k-points centred on Γ, Gaussian smearing of 0.01 eV extrapolated to zero, and a dipole correction. Spin is collinear, with a free moment. Each site and saddle is converged to 0.03 eV/Å on DFT's own forces, and each saddle's DFT curvature along its path is negative or nearly zero, unless a doubt says otherwise. Forces had an SCF tolerance of 1e-6 eV an atom, which is looser than the default. Each energy had the default, and the program's search for lower electronic states.", "rev-vdW-DF2": "Converged in the same way at its own lattice constant (+0.2%), with a cutoff of 420 eV. r²SCAN+rVV10's points didn't give its barriers, so it had a search of its own, from those paths.", "PBEsol": "Converged in the same way at its own lattice constant (-0.9%), with a cutoff of 420 eV. r²SCAN+rVV10's points didn't give its barriers, so it had a search of its own, from those paths.", "HSE06+D3(BJ)": "Single points on r²SCAN+rVV10's structures, at 420 eV, with the search for lower electronic states. D3 has its published weights, under which its coefficients can jump along a path, so the barriers are HSE06's without it. Only each route's highest saddle was repeated.", "search": "The learned potential PET-MAD-S v1.6.0 and then PET-OMat-S v1.0.0, corrected to this case's 57 r²SCAN+rVV10 points, proposed the structures. From 6 unlike places it found 2 sites and traced 2 paths between sites. Exchange with the surface's atoms isn't covered. Every energy here is DFT's, but which sites a saddle joins, and the stability of each point in other directions, rest on that corrected potential.", "left_out": "The energies have no zero-point or thermal part, and no spin–orbit coupling. The cell is neutral, and the surface has no defects but those named."}, "known_errors": ["Against 87 measured barriers on flat faces, mostly of metals, r²SCAN+rVV10's median error is 26% (0.08 eV), more often too high than too low, which misses our mark of 20%. Between cases that share an adatom or a substrate and differ by over 0.1 eV, it has the right order in 169 of 186 pairs, with a mean error of 47% of the mean difference. The measurements have errors too, and those of different laboratories sometimes differ severalfold. Only 9 of them aren't on metals (Ge(001), Si(001), TiO2(110), graphene), and there the median error is 31% (0.09 eV), or 26% in PBEsol.", "Against 26 measured adsorption energies of metal atoms, nearly all on metals, r²SCAN+rVV10's median error is 26% (0.53 eV; always guessing the measured median gives 15%), and it binds too strongly in 21. That misses our mark of 10%.", "A harder search from other starts, begun on another potential, was made for 10 random cases of this sort. It changed 1 of 8 barriers by over 0.03 eV (+0.03 eV), and 1 more had a value in only one of the searches. Rearranged structures are only met by chance, and it met one over 0.1 eV below the usual search's lowest in none of those cases. In one its lowest site was 0.4 eV (15%) higher.", "In 5 random cases on sheets, a wider cell changed barriers by a mean of 0.01 eV (2% of their mean size) and at most 0.02 eV, and adsorption energies by a mean of 0.03 eV (1% of their mean size) and at most 0.08 eV. In 1 case the larger cell gave no barrier."], "meanings": "An adsorption energy is from the clean slab and the free atom, and is negative where the atom binds. A barrier for hopping is the highest saddle on the lowest route that was found from the adatom's lowest site to a copy of it, less that site's energy. A structure counts as rearranged, and not as a site, if an atom of the slab has left its place, or if the adatom lies over 2 Å below where it would touch the slab from above (by covalent radii).", "doubts": ["Some of these results are doubtful; see the notes after them."], "energies_eV": {"barrier for hopping, in the easiest direction": {"r²SCAN+rVV10": 1.199, "rev-vdW-DF2": 1.153, "HSE06": 1.201}, "adsorption energy": {"r²SCAN+rVV10": -1.625, "rev-vdW-DF2": -1.735, "PBEsol": -1.939, "HSE06+D3(BJ)": -1.739}}, "not_found": ["PBEsol has no barrier for hopping in the easiest direction, as it didn't converge on a saddle at the top of the path."], "agreement_between_methods": ["The barrier for hopping spans 0.048 eV among these 3 methods, or 4% of their mean size.", "The adsorption energy spans 0.314 eV among these 4 methods, or 18% of their mean size.", "They agree on the sign of each energy that more than one of them gives."], "rates_per_second": {"about": "At 25, 100, 250 and 400 °C, for crossing one copy of that saddle from the site that its barrier counts from, by transition-state theory with no tunnelling or recrossing. Every method takes r²SCAN+rVV10's prefactors, which treat the adatom alone, on a held slab, as a quantum harmonic oscillator. The prefactors haven't been checked against measurements, and an error of 0.1 eV in a barrier changes a rate 49-fold at 25 °C and 5.6-fold at 400 °C.", "hopping, in the easiest direction": {"prefactor": "1.9e13, 1.8e13, 1.7e13, 1.7e13 (from vibrations of 2.8, 2.8 and 12.0 THz at the site, and 1.7 and 3.4 THz across the saddle)", "r²SCAN+rVV10": "1.0e-7, 1.2e-3, 4.8e1, 1.8e4", "rev-vdW-DF2": "6.2e-7, 4.8e-3, 1.3e2, 3.9e4", "HSE06": "9.5e-8, 1.1e-3, 4.6e1, 1.7e4", "fastest_over_slowest": "6.5, 4.4, 2.9, 2.3"}}, "routes_in_r²SCAN+rVV10": {"barrier for hopping, in the easiest direction": "Routes of this height span the whole plane. On the corrected potential one of them has 1 move, of 3.3 Å, and advances by (3.3, 0.0) Å."}, "sites_and_saddles_in_r²SCAN+rVV10": {"lowest site": {"place": "the site above Se", "nearest_neighbours_A": "1 Se at 2.09", "height_over_the_clean_slab's_outermost_atom_A": 1.98, "most_displaced_atom_of_the_slab": "Se, by 0.10 Å", "adatom's_Bader_charge_e": -0.39, "adatom's_Hirshfeld_moment_muB": 0.0, "highest_filled_and_lowest_empty_level_at_the_sampled_k_points_from_the_vacuum_eV": {"r²SCAN+rVV10": [-5.75, -3.84], "HSE06+D3(BJ)": [-5.93, -3.61]}, "atoms_around_the_adatom_A": "S 0.00 0.00 0.00; Se 0.00 0.00 -2.09; Se 1.65 2.86 -1.98; Se -1.65 2.86 -1.98; Se -3.30 -0.01 -1.97; Se 3.30 -0.01 -1.97; Se -1.65 -2.86 -1.98; Se 1.65 -2.86 -1.98; W 0.00 1.96 -3.66; W -1.70 -0.98 -3.66; W 1.70 -0.98 -3.66"}, "saddle of the hop": {"energy_over_the_lowest_site_eV": 1.199, "place": "0.7 Å from a hexagon's centre", "nearest_neighbours_A": "1 Se at 2.70", "height_over_the_clean_slab's_outermost_atom_A": 2.42, "most_displaced_atom_of_the_slab": "Se, by 0.02 Å", "adatom's_Bader_charge_e": -0.21, "adatom's_Hirshfeld_moment_muB": 1.52, "cell's_moment_muB": 2.0, "highest_filled_and_lowest_empty_level_at_the_sampled_k_points_from_the_vacuum_eV": {"r²SCAN+rVV10": [-5.74, -4.96], "HSE06+D3(BJ)": [-5.87, -4.64]}, "adatom's_rough_share_of_the_motion_along_the_path": 0.97, "atoms_around_the_adatom_A": "S 0.00 0.00 0.00; Se -1.01 -0.57 -2.44; Se 2.29 -0.57 -2.42; Se 0.64 2.28 -2.42; Se 0.64 -3.43 -2.42; Se -2.66 2.28 -2.42"}}, "in_the_other_searches": {"rev-vdW-DF2": {"lowest site": {"place": "the site above Se", "nearest_neighbours_A": "1 Se at 2.11", "size_of_the_adatom's_moment_muB": 0.0}, "saddle of the easiest hop": {"place": "0.6 Å from a hexagon's centre", "nearest_neighbours_A": "1 Se at 2.64", "size_of_the_adatom's_moment_muB": 1.32}}, "PBEsol": {"lowest site": {"place": "the site above Se", "nearest_neighbours_A": "1 Se at 2.09", "size_of_the_adatom's_moment_muB": 0.0}}}, "clean_surface": {"band_edges_on_a_Γ_centred_3x3_mesh_from_the_vacuum_eV": {"r²SCAN+rVV10": [-5.35, -3.64], "HSE06+D3(BJ)": [-5.48, -3.44]}, "the_same_at_the_k_points_of_the_adatom's_runs,_which_can_miss_the_edges": {"r²SCAN+rVV10": [-5.51, -3.41], "HSE06+D3(BJ)": [-5.66, -3.18]}}, "free_atom": {"moment_muB": {"r²SCAN+rVV10": 2.0, "rev-vdW-DF2": 2.0, "PBEsol": 2.0, "HSE06+D3(BJ)": 2.0}}, "notes_on_the_results": {"doubts": ["The search in r²SCAN+rVV10 and rev-vdW-DF2 ended with a site or path that DFT hadn't converged and that might change a barrier.", "In r²SCAN+rVV10 the routes are those of an earlier round of the search. The last round's corrected potential lost one of them, or put its site or top at a point that DFT hadn't converged, within 0.1 eV.", "In r²SCAN+rVV10, rev-vdW-DF2 and HSE06+D3(BJ) the spin differs between a site and its saddle. The barrier assumes that it changes freely, and a crossing of the two states elsewhere on the path could lie higher."]}, "run_times": ["r²SCAN+rVV10 scan of a sheet's lattice constant in the DFT code (3 atoms): 15 s on 8 vCPUs (AMD EPYC).", "r²SCAN+rVV10 relaxation of a clean slab (48 atoms): 190 s on 16 vCPUs (AMD EPYC).", "search for sites and paths on the learned potential PET-MAD-S v1.6.0 (49 atoms): 124 s on 8 vCPUs (AMD EPYC).", "r²SCAN+rVV10 single points that steer the search in the DFT code, 5 runs (49 atoms): 104 to 903 s each on 16 vCPUs (AMD EPYC).", "search for sites and paths on the learned potential PET-MAD-S v1.6.0, corrected to the DFT points so far, 2 runs (49 atoms): 176 to 181 s each on 8 vCPUs (Intel Xeon).", "r²SCAN+rVV10 points that settle a minimum, and its search for lower states, in the DFT code, 2 runs (49 atoms): 223 to 1,614 s each on 16 vCPUs (AMD EPYC, Intel Xeon).", "r²SCAN+rVV10 points that settle a saddle, and its search for lower states, in the DFT code, 5 runs (49 atoms): 675 to 6,510 s each on 16 vCPUs (AMD EPYC, Intel Xeon).", "search for sites and paths on the learned potential PET-OMat-S v1.0.0, corrected to the DFT points so far, 16 runs (49 atoms): 59 to 160 s each on 8 vCPUs (AMD EPYC, Intel Xeon).", "r²SCAN+rVV10 single point of a clean slab, with the search for lower states, in the DFT code (48 atoms): 168 s on 16 vCPUs (AMD EPYC).", "r²SCAN+rVV10 states of a free atom in the DFT code (1 atoms): 236 s on 8 vCPUs (AMD EPYC).", "r²SCAN+rVV10 single point of a clean slab, for its band edges, in the DFT code (48 atoms): 8 s on one H200.", "r²SCAN+rVV10 single points for the adatom's vibrations in the DFT code, 2 runs (49 atoms): 209 to 937 s each on 16 vCPUs (Intel Xeon).", "rev-vdW-DF2 scan of a sheet's lattice constant in the DFT code (3 atoms): 22 s on 8 vCPUs (AMD EPYC).", "rev-vdW-DF2 relaxation of a clean slab, 2 runs (48 atoms): 28 to 226 s each on 16 vCPUs (Intel Xeon).", "rev-vdW-DF2 single point of a clean slab, with the search for lower states, in the DFT code (48 atoms): 161 s on 16 vCPUs (Intel Xeon).", "rev-vdW-DF2 states of a free atom in the DFT code (1 atoms): 130 s on 8 vCPUs (AMD EPYC).", "rev-vdW-DF2 points that settle a minimum, and its search for lower states, in the DFT code (49 atoms): 95 s on 16 vCPUs (AMD EPYC).", "rev-vdW-DF2 points that settle a saddle, and its search for lower states, in the DFT code, 3 runs (49 atoms): 3,286 to 4,070 s each on 16 vCPUs (AMD EPYC, Intel Xeon).", "rev-vdW-DF2 single points that steer the search in the DFT code, 3 runs (49 atoms): 89 to 217 s each on 16 vCPUs (AMD EPYC, Intel Xeon).", "PBEsol scan of a sheet's lattice constant in the DFT code (3 atoms): 18 s on 8 vCPUs (AMD EPYC).", "PBEsol relaxation of a clean slab, 2 runs (48 atoms): 20 to 72 s each on 16 vCPUs (AMD EPYC, Intel Xeon).", "PBEsol single point of a clean slab, with the search for lower states, in the DFT code (48 atoms): 121 s on 16 vCPUs (Intel Xeon).", "PBEsol states of a free atom in the DFT code (1 atoms): 37 s on 8 vCPUs (AMD EPYC).", "PBEsol points that settle a minimum, and its search for lower states, in the DFT code (49 atoms): 169 s on 16 vCPUs (Intel Xeon).", "PBEsol points that settle a saddle, and its search for lower states, in the DFT code, 3 runs (49 atoms): 413 to 2,051 s each on 16 vCPUs (AMD EPYC, Intel Xeon).", "PBEsol single points that steer the search in the DFT code, 2 runs (49 atoms): 75 to 133 s each on 16 vCPUs (Intel Xeon, Intel Xeon 6975P-C).", "HSE06+D3(BJ) single point of a clean slab, with the search for lower states, in the DFT code (48 atoms): 1,375 s on 32 vCPUs (AMD EPYC 9755).", "HSE06+D3(BJ) states of a free atom in the DFT code (1 atoms): 141 s on 8 vCPUs (AMD EPYC 9755).", "HSE06+D3(BJ) single point of a clean slab, for its band edges, in the DFT code (48 atoms): 103 s on 32 vCPUs (AMD EPYC 9755).", "HSE06+D3(BJ) single points, with the search for lower states, in the DFT code (49 atoms): 129 s on one H100."]}